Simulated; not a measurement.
{"formula": "AlPO4", "space_group": "C2", "property": "Bader charges", "method": {"name": "r²SCAN, with Bader's analysis of the density", "program": "our DFT code", "known_error": "In our tests on over 100 crystals, our DFT code's and VASP's mean charges of an element differed by 0.01 e in the median, and by about 0.3 e at most, in perchlorates, where our DFT code's match a calculation with all the electrons."}, "notes": ["A Bader charge is not an oxidation state: in a salt it's usually smaller, and in an alloy it also counts how the atoms share the space.", "Our own script averages the atoms' charges, and gives any maximum of the density on a bond between two like atoms of a non-metal or metalloid to those atoms.", "The remaining notes are on the crystal's structure and ground state.", "A real form can lie above another if it is made at high pressure or temperature. DFT can also misrank two forms, as r²SCAN puts rutile above anatase, and hcp Co above bcc.", "The gap in r²SCAN is typically 20 to 30% too narrow, by our tests."], "caution": "The crystal's structure or ground state is in some doubt; see the notes after the results.", "values": {"mean_charges_e": {"Al": 2.61, "P": 3.95, "O": -1.64}, "mean_basin_volumes_Å3": {"Al": 3.5, "P": 2.7, "O": 18.9}}, "structure": {"cell": {"a": 16.667, "b": 5.137, "c": 13.603, "beta": 91.35}, "sites": [["Al", "4c", 0.0494, 0, 0.2315], ["Al", "4c", 0.1483, 0.3942, 0.537], ["Al", "4c", 0.1679, 0.512, 0.9148], ["P", "4c", 0.054, 0.5002, 0.731], ["P", "4c", 0.146, 1.0114, 0.0391], ["P", "4c", 0.1649, 0.8946, 0.4129], ["O", "4c", 0.014, 0.3169, 0.2419], ["O", "4c", 0.0262, 0.7815, 0.7413], ["O", "4c", 0.0809, 0.9497, 0.1121], ["O", "4c", 0.0772, 0.4512, 0.6249], ["O", "4c", 0.1401, 0.6189, 0.4414], ["O", "4c", 0.1322, 0.0848, 0.4888], ["O", "4c", 0.1337, 0.2877, 1.0001], ["O", "4c", 0.1272, 0.4536, 0.7986], ["O", "4c", 0.1313, 0.9569, 0.3109], ["O", "4c", 0.1399, 0.8215, 0.9528], ["O", "4c", 0.2283, 0.987, 0.0908], ["O", "4c", 0.2438, 0.4171, 0.5902]], "relaxed_in": "r²SCAN", "starting_structure": "a measured one from the Crystallography Open Database"}, "ground_state": {"method": "r²SCAN", "program": "our DFT code", "energy_above_hull_meV_per_atom": 14, "magnetic_order": "none"}, "notes_on_the_results": {"notes": ["The basins leave out 16% of the cell, where the density is under 0.001 electrons per bohr³.", "The remaining notes are on the crystal's structure and ground state.", "The crystal's relaxation moved far from the starting structure.", "The crystal lies 14 meV per atom above another structure of this formula, a measured one (COD 9010367) in space group P3_121."]}, "run_times": {"this_property": ["Our DFT code, r²SCAN single point with Bader charges (36 atoms, 80 k-points): 45 s on 16 vCPUs (AMD EPYC)."]}}